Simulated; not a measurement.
{"formula": "Y4Cu3In", "space_group": "R-3m", "property": "relaxed structure and formation energy", "method": {"name": "r²SCAN", "program": "dft", "known_error": "On alloys and other crystals with few anions or none in our tests, it missed measured formation enthalpies by 0.05 eV per atom and volumes by 1.5% on average. Its competing phases and elements may have used any of our builds. Put on one zero, their energies agreed within 0.13 meV per atom in nine of ten, but about one magnetic run in fifty ended in another state."}, "notes": ["A learned potential took the relaxation's first steps, and DFT finished it. No distortion of lower symmetry was looked for, except any that an order of spins or orbitals brings, so the crystal may be unstable against one.", "The hull is built from a list of measured and predicted phases of these elements, in the same method. Most of those were relaxed by a learned potential and then loosely by DFT, which in a few left the potential's cell as it was.", "In our tests the cohesive energies of 22 transition metals missed by 0.4 eV per atom on average, and a compound carries its elements' errors in proportion.", "The states at the Fermi level are averaged over about 0.1 eV.", "A label such as Y1 counts that element's sites, in the structure's order.", "The formation energy is relative to hcp Y (ferromagnetic in r²SCAN, unlike the real metal; the moments lower that metal by about 40 meV per Y atom), fcc Cu and tetragonal In.", "Our list of phases has no other structure of this formula, so none was compared."], "values": {"formation_energy_eV_per_atom": -0.3, "energy_above_hull_meV_per_atom": 54, "cohesive_energy_eV_per_atom": 4.12, "band_gap_eV": 0.0, "states_at_fermi_level_per_eV_per_atom": 0.66, "unenhanced_sommerfeld_coefficient_mJ_per_K2_per_mol_of_atoms": 1.56, "density_g_per_cm3": 6.15, "volume_Å3_per_atom": 22.3, "magnetic_order": "none", "dimensions_of_bonding": 3, "is_polar": false, "nearest_neighbours_Å": {"Y–Cu": 2.9, "Y–In": 3.13}, "neighbours": {"Y1": "5 Cu (1 at 2.90, 3 at 2.99 and 1 at 3.13 Å), 3 In at 3.13 Å and 3 Y at 3.53 Å", "Y2": "7 Cu (4 at 3.03 and 3 at 3.17 Å), 1 In at 3.22 Å and 6 Y (3 at 3.39 and 3 at 3.53 Å)", "Cu1": "8 Y (2 at 2.90 and 6 at 3.03 Å) [cube]", "Cu2": "8 Y at 2.99 to 3.17 Å and 3 In at 3.49 Å", "In": "8 Y (6 at 3.13 and 2 at 3.22 Å) and 6 Cu at 3.49 Å"}, "shortest_distances_of_other_pairs_Å": {"Cu–Cu": 3.61}, "lowest_mixture_of_other_formulas": [{"formula": "YCu", "space_group": "Pnma", "share_of_atoms": 0.583, "formation_energy_eV_per_atom": -0.242, "structure_is_from": "the Materials Project"}, {"formula": "Y3In2", "space_group": "I4/mcm", "share_of_atoms": 0.208, "formation_energy_eV_per_atom": -0.592, "structure_is_by_analogy": true}, {"formula": "Y2Cu2In", "space_group": "P4/mbm", "share_of_atoms": 0.208, "formation_energy_eV_per_atom": -0.433, "structure_is_from": "the Materials Project"}], "energy_above_that_mixture_meV_per_atom": 54}, "structure": {"cell": {"a": 5.017, "c": 24.553}, "sites": [["Y", "6c", 0, 0, 0.118], ["Y", "6c", 0, 0, 0.369], ["Cu", "3a", 0, 0, 0], ["Cu", "6c", 0, 0, 0.2457], ["In", "3b", 0, 0, 0.5]], "relaxed_in": "r²SCAN", "before_relaxation": {"source": "a calculated one from the Alexandria database", "space_group": "R-3m", "cell": {"a": 5.04, "c": 24.699}, "sites": [["Y", "6c", 0, 0, 0.1181], ["Y", "6c", 0, 0, 0.3692], ["Cu", "3a", 0, 0, 0], ["Cu", "6c", 0, 0, 0.2451], ["In", "3b", 0, 0, 0.5]]}}, "notes_on_the_results": {"notes": ["No lower state came from starting with parallel or opposed spins."]}, "run_times": {"relaxation_and_ground_state": ["The learned potential PET-MAD, first guess at the structure, which DFT may not use (8 atoms): 9 s on 4 vCPUs (Intel Xeon).", "r²SCAN single point, 11 runs: from 7 s (8 atoms, 196 k-points, light settings) to 18 s (16 atoms, 98 k-points, spin-polarised, light settings) on 4 vCPUs (AMD EPYC), summing to 2.1 min.", "r²SCAN relaxation (8 atoms, 256 k-points, 5 steps): 8 s on 16 vCPUs (AMD EPYC).", "r²SCAN single point with band energies (8 atoms, 256 k-points, bands at 150 k-points): 8 s on 16 vCPUs (AMD EPYC).", "Together these used 13 vCPU-minutes."]}}